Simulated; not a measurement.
{"formula": "Ba2Yb(BO3)2Cl", "space_group": "P2_1/m", "property": "orbital make-up of the electronic states", "method": {"name": "r²SCAN, with Löwdin's projections of the states", "program": "our DFT code", "known_error": "In our tests on 61 crystals, our DFT code and VASP agreed within 0.05 eV on a centre and 1 point on a share nine times in ten, but another choice of orbitals often changes a share by 10 to 60% of itself, and typically moves a centre by 0.1 eV, or by 0.3 for an early metal's d and 0.7 for a metal's p."}, "notes": ["Our DFT code projects the states on free atoms' orbitals, made orthogonal by Löwdin's method, and our own script averages over energy, so counts and shares are approximate.", "A shell's centre is the mean energy of the middle 80% of its filled states, over all its element's atoms, and its marks are the means around their 10% and 90% points. Its count includes its share of the bonds, so a formally empty shell has one too.", "What a shell has below the lowest energy that is counted, as in the 2s bands of N, O and F, is left out, so its count can be short.", "Energies are from the valence-band top, and states are counted down to −12 eV, or −17 for Ba 5p. A shell may have gaps between its marks, so its centre is a mean and needn't be a level. Weight in a distant band can pull a mark far out, and the centre too.", "The shares of the highest filled and the lowest empty state are means over any states that are degenerate with them. Those within 0.3 eV can differ, since a flatter band nearby can outweigh that state.", "The rest of the states lies in shells that aren't named, such as most elements' outer s, or in no orbital, as between the atoms. Most metals' empty p shells aren't projected on, so their neighbours' counts and shares take in part of that weight.", "The empty d shell of Ba is projected on for the shares, and not for the counts.", "The d shells of Ba and Yb are wide enough to take in part of the neighbours' states, so their weight in the filled states can be too high.", "These states are calculated without spin–orbit coupling, which would split Ba 5p and Yb 4f.", "The remaining notes are on the crystal's structure and ground state.", "r²SCAN binds trivalent Yb too weakly, by about 0.6 eV for each Yb atom beyond its usual error, and divalent YbCl₂ by 0.4, in our tests against measurement. It also puts Yb's filled 4f levels too high, which narrows the gap of a compound of divalent Yb or closes it.", "Beside the open 4f shell of trivalent Ce, Eu or Yb, the gap in r²SCAN usually opens at the 4f levels, and was 4 to 8 times too narrow in our tests on five oxides.", "With spin–orbit coupling a gap in r²SCAN is usually too narrow, so it needn't be nearer the real one than the gap without.", "r²SCAN can choose the wrong magnetic order, or give one to a crystal that really has none."], "caution": "The crystal's structure or ground state is in some doubt; see the notes after the results.", "structure": {"cell": {"a": 6.399, "b": 5.275, "c": 11.246, "beta": 96.25}, "sites": [["Ba", "2e", 0.0915, 0.25, 0.2042], ["Ba", "2e", 0.3441, 0.25, 0.5767], ["Yb", "2e", 0.3477, 0.25, 0.9145], ["B", "2e", 0.6231, 0.25, 0.2715], ["B", "2e", 0.7885, 0.25, 0.9287], ["O", "2e", 0.4769, 0.25, 0.3522], ["O", "2e", 0.9938, 0.25, 0.91], ["O", "4f", 0.2917, 0.5263, 0.7657], ["O", "4f", 0.3276, 0.5297, 0.0653], ["Cl", "2e", 0.8517, 0.25, 0.5873]], "relaxed_in": "r²SCAN", "starting_structure": "a measured one from the Crystallography Open Database"}, "values": {"filled_shells": {"Ba 5p": {"electrons_per_atom": 5.9, "centre_eV": -10.99, "lower_mark_eV": -11.3, "upper_mark_eV": -10.1}, "Yb 5d": {"electrons_per_atom": 1.2, "centre_eV": -3.57, "lower_mark_eV": -6.4, "upper_mark_eV": -1.3}, "Yb 4f": {"electrons_per_atom": 13.0, "centre_eV": -1.27, "lower_mark_eV": -2.3, "upper_mark_eV": -0.3}, "B 2p": {"electrons_per_atom": 1.1, "centre_eV": -4.3, "lower_mark_eV": -5.4, "upper_mark_eV": -3.2}, "O 2p": {"electrons_per_atom": 5.0, "centre_eV": -2.65, "lower_mark_eV": -5.5, "upper_mark_eV": -0.8}, "Cl 3p": {"electrons_per_atom": 5.8, "centre_eV": -2.36, "lower_mark_eV": -2.8, "upper_mark_eV": -1.7}}, "shares_within_0.3_eV_of_the_valence_band_top_percent": {"Yb 4f": 75, "O 2p": 23, "the rest": 1}, "shares_within_0.3_eV_of_the_conduction_band_bottom_percent": {"Yb 4f": 91, "O 2p": 7, "the rest": 1}, "shares_of_the_highest_filled_state_percent": {"Yb 4f": 55, "O 2p": 44, "the rest": 1}, "shares_of_the_lowest_empty_state_percent": {"Yb 4f": 96, "O 2p": 2, "the rest": 1}, "other_spins_edge_below_the_valence_band_top_eV": 0.23, "other_spins_edge_above_the_conduction_band_bottom_eV": 3.67, "top_and_bottom_have_opposite_spins": false}, "ground_state": {"method": "r²SCAN", "program": "our DFT code", "energy_above_hull_meV_per_atom": 0, "magnetic_order": "ferromagnetic", "kind_of_order_is_decided_in_this_method": false}, "notes_on_the_results": {"notes": ["The highest energy at which Ba 5p holds most of the states is −10.71 eV, and the next band begins 4.15 eV above that.", "The remaining notes are on the crystal's structure and ground state.", "The magnetic order is undecided, since the lowest states are too close to rank with confidence.", "The gap depends on the order: in r²SCAN and on the same k-points, another state, with opposed spins and no net moment, has a gap that is 0.15 eV wider."]}, "run_times": {"this_property": ["Our DFT code, r²SCAN single point with density of states, 2 runs (24 atoms, 90 k-points, 495-point k-mesh for the density of states, spin-polarised): 2.5 to 2.6 min each on 16 vCPUs (AMD EPYC).", "Of these, the runs added for the analysis of the shells (methods run: r²SCAN) used 39 vCPU-minutes.", "Of these, the runs added for the analysis of the band edges (methods run: r²SCAN) used 42 vCPU-minutes.", "A calculation may also rest on runs that weren't added for it."]}}